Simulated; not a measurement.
{"formula": "Mn5S6", "space_group": "C2/m", "property": "magnetic ground state among collinear orders", "method": {"name": "r²SCAN", "program": "dft", "known_error": "On metals of V to Ni other than oxides and halides in our tests, it told rightly whether a magnet has a net moment or is an antiferromagnet in 82 of 96, made strong magnets' net moments 14% too large on average, and gave moments to 13 of 22 that have no magnetic order. Its competing phases and elements may have used any of our builds. Put on one zero, their energies agreed within 0.13 meV per atom in nine of ten, but about one magnetic run in fifty ended in another state."}, "notes": ["The moments are spins alone, and a site's is that within a sphere whose radius is about 0.4 of its atom's shortest bond.", "A label such as Mn1 counts that element's sites, in the structure's order.", "Plain r²SCAN's moments in the antiferromagnetic metals that we tested were about right where the measured ones are large, but 1 to 2 μB too high where those are about 2 μB or less. Plain r²SCAN also gives moments, small or large, to many metals that have no magnetic order.", "Without a U, r²SCAN can turn an insulating sulfide or selenide with moments into a metal, as r²SCAN did GaV₄S₈ in our tests, though most such metals had no gap in HSE06 either.", "r²SCAN's large moments on Mn made several metals' volumes over 5% too large in our tests."], "caution": "Some of these results are doubtful; see the notes after them.", "values": {"magnetic_order": "antiferromagnetic", "kind_of_order_is_decided_in_this_method": true, "net_moment_μB_per_formula_unit": 0.0, "site_moments_μB": {"Mn1": [4.11, -4.11], "Mn2": [4.07, -4.07], "Mn3": [4.13, -4.13], "S2": [0.05, -0.05, 0.01, -0.01]}, "list_of_orders": [{"order": "the ground state's order (spins opposed in all of the Mn2–Mn2 pairs at 3.59 Å, 3/4 of the Mn2–Mn3 pairs at 3.60 Å, half of the Mn2–Mn2 pairs at 3.62 Å, none of the Mn1–Mn3 pairs at 5.09 Å and none of the Mn2–Mn3 pairs at 5.10 Å)", "energy_meV_per_magnetic_atom": -18.5}, {"order": "spins opposed in none of the Mn2–Mn2 pairs at 3.59 Å, half of the Mn2–Mn3 pairs at 3.60 Å, all of the Mn2–Mn2 pairs at 3.62 Å, none of the Mn1–Mn3 pairs at 5.09 Å and none of the Mn2–Mn3 pairs at 5.10 Å", "energy_meV_per_magnetic_atom": -17.8}, {"order": "parallel spins", "energy_meV_per_magnetic_atom": 0}, {"order": "spins opposed in none of the Mn2–Mn2 pairs at 3.59 Å, all of the Mn2–Mn3 pairs at 3.60 Å, none of the Mn2–Mn2 pairs at 3.62 Å, all of the Mn1–Mn3 pairs at 5.09 Å and all of the Mn2–Mn3 pairs at 5.10 Å", "energy_meV_per_magnetic_atom": 90}]}, "structure": {"cell": {"a": 6.222, "b": 10.768, "c": 6.205, "beta": 109.96}, "sites": [["Mn", "2a", 0, 0, 0], ["Mn", "4g", 0, 0.3327, 0], ["Mn", "4h", 0, 0.1669, 0.5], ["S", "4i", 0.2418, 0, 0.7582], ["S", "8j", 0.2444, 0.1723, 0.2485]], "relaxed_in": "r²SCAN", "starting_structure": "a calculated one from the Alexandria database"}, "ground_state": {"method": "r²SCAN", "program": "dft", "energy_above_hull_meV_per_atom": 31}, "notes_on_the_results": {"notes": ["By their coarse meshes of k-points, the list's energies can be several meV off.", "Spins are opposed in 3/4 of the Mn2–Mn3 pairs at 3.57 Å and in half of the Mn1–Mn3 pairs at 3.59 Å. The spins form alternating (111) layers, 1.1 Å apart. The pairs that S bridges at over 140° are Mn–S–Mn at 5.06 Å (176 to 177°) and 5.09 Å (177°), all parallel.", "This is the lowest state found from 30 collinear starts. The list's distances and energies, per Mn, are from rougher runs with fewer k-points, on the structure relaxed from parallel spins. With the two compared states relaxed and with the full k-points, this state lies 23 meV per Mn below parallel spins. The list leaves out further states, from +11.0 up.", "In its magnetic order, a distortion strains the crystal by up to 0.6% and shifts atoms by up to 0.02 Å, which is averaged out in the structure that is given. Before that averaging, Mn1 has 6 S (2 at 2.46, 2 at 2.54 and 2 at 2.57 Å); Mn2 has 6 S at 2.45 to 2.57 Å."]}}